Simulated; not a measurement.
{"formula": "Sr2MgUO6", "space_group": "P2_1/c", "property": "point defect", "of": {"defect": "La on Sr's site"}, "method": {"name": "r²SCAN supercell at one k-point, searched from several starting structures in PBEsol, corrected for its size, and set against HSE06's band edges", "program": "VASP 6.6.1, with our DFT code for the band edges and the permittivity, and pydefect 0.10.1 for the correction"}, "notes": ["Charges from +1 to −1 were calculated, in a supercell of 80 atoms whose images lie 11.6 Å apart. There, at one mean-value k-point, away from Γ, VASP relaxed ten defect structures with PBEsol, and then, with r²SCAN, the best at each charge that the defect held. A relaxation stops, often at its first step in the second functional, once it is predicted to gain under 4 meV more in the first or 8 meV in the second, and that gain is counted. One that runs out of steps may have up to 50 meV left. The size correction (after Kumagai and Oba) uses a static permittivity of 13.3 to 14.7 by axis.", "The band edges are HSE06's, by our DFT code, 4.0 eV apart. Aligned by the mean electrostatic potential, HSE06's valence-band top lies 0.78 eV below r²SCAN's, and its conduction-band bottom 0.87 eV above r²SCAN's, whose gap is 2.38 eV with the supercell's settings. These values leave out spin–orbit coupling, which narrows the ground state's gap by 0.29 eV. Unless it is said below, a deep level stays put while those edges move, so its depth changes by that edge's shift.", "Only the nearest neighbours are listed, so longer bonds may be left out.", "The remaining notes are on the crystal's structure and ground state.", "Where empty 5f levels set the gap, that in r²SCAN can be far narrower than a hybrid functional's, and we haven't tested it against measurement.", "With spin–orbit coupling a gap in r²SCAN is usually too narrow, so it needn't be nearer the real one than the gap without."], "caution": "Some of these results are doubtful; see the notes after them.", "values": {"stable_charges": null, "transition_levels": null, "formation_energy_with_fermi_level_at_valence_band_top_eV": null, "formation_energy_with_fermi_level_in_mid_gap_eV": null}, "structure": {"cell": {"a": 5.789, "b": 5.823, "c": 10.009, "beta": 125.16}, "sites": [["Sr", "4e", 0.2412, 0.0332, 0.7487], ["Mg", "2a", 0, 0, 0], ["U", "2d", 0.5, 0, 0.5], ["O", "4e", 0.1779, 0.2122, 0.462], ["O", "4e", 0.2468, 0.7167, 0.4592], ["O", "4e", 0.3268, 0.0186, 0.2518]], "relaxed_in": "r²SCAN", "starting_structure": "a calculated one from the Materials Project"}, "ground_state": {"method": "r²SCAN", "program": "our DFT code", "energy_above_hull_meV_per_atom": 9, "magnetic_order": "none"}, "notes_on_the_results": {"notes": ["The defect's levels aren't settled, since at a charge of 0 and −1 a run didn't finish or didn't settle.", "The study goes on without counting those runs of the defect, so none of the numbers below is settled. As the Fermi level rises through the gap, the defect's charge goes from +1 to 0. (+1/0) lies 2.94 eV above the valence-band top and 1.10 eV below the conduction-band bottom. A missing state could only deepen the donor level.", "At a charge of +1, it has 8 O at 2.43 to 2.85 Å, where Sr had 8 O at 2.52 to 2.91 Å. At a charge of 0, with one unpaired electron and 84% of the atoms' spin on four U, it has 8 O at 2.43 to 2.86 Å, where Sr had 8 O at 2.52 to 2.91 Å.", "Formation energy, not settled: −0.49 eV with the Fermi level in mid-gap (−2.51 eV at the valence-band top and 0.43 eV at the conduction-band bottom), under the conditions of growth that favour the defect most, with chemical potentials, counted from the elements at 0 K, of −5.47 eV for La and −3.65 eV for Sr, in equilibrium with solid Sr₂UO₅ from the Materials Project, solid La₃UO₇ from Alexandria, solid Sr₃UO₆ from the Materials Project and solid Sr₅U₅O₁₈ from the Materials Project. Where the energy is below zero, the defect would form until it had moved the Fermi level. These energies put the crystal 9 meV per atom above its competing phases of other formulas, which is within the functional's error, so it is taken as level with them, which narrows the chemical potentials' range or fixes them.", "At a charge of 0 the defect can capture a hole from the valence-band top, which frees 2.94 eV. Its luminescence isn't settled, since its levels aren't, so these numbers are only for information. The atoms then move, by 0.8 amu^½ Å in mass-weighted distance, and give 0.44 eV to phonons, so the emission peaks at 2.49 eV. Of that relaxation, 0.31 eV is the correction for the cell's size, mostly for the ions' polarisation beyond it. The motion and its forces are only those within the cell. By the forces that set off that motion, the phonons' mean energy is 78 meV, and so the Huang–Rhys factor is 5.7. That makes the band 0.44 eV wide at half its height in the cold, and 0.46 eV at 300 K. The two states' parabolas cross 3.5 eV up, which is the classical barrier to capture without light. Any error in HSE06's gap passes into these energies.", "At a charge of 0 and −1 at least one starting structure didn't settle, or rearranged the whole cell, and is left out. Where La has a partly filled d or f shell, its levels are less sure, since r²SCAN misplaces such a shell. Much of the conduction-band bottom lies on U, whose 5f levels r²SCAN misplaces, so the defect's levels are less sure than usual. At a charge of −1 the extra electrons spread widely from each of the search's usual starting structures that settled in PBEsol, whose conduction band lies too low. A DX centre isn't ruled out."], "on_the_method": {"known_error": "Twenty donors' levels were 0.15 eV from measured ones on average, but the seven deeper than 0.1 eV were 0.4 off and the worst 1.4; formation energies were 0.5 eV off for Schottky and Frenkel pairs, nearly all in halides, and a like calculation of neutral oxygen vacancies was 0.8 eV off."}}, "run_times": {"this_property": ["Our DFT code, r²SCAN single point (20 atoms, 36 k-points): 13 s on 4 vCPUs (AMD EPYC).", "Our DFT code, HSE06 single point with band energies (20 atoms, 36 k-points, bands at 5 k-points): 2.4 min on 16 vCPUs (AMD EPYC).", "Our DFT code, r²SCAN single point with band energies (20 atoms, 64 k-points, bands at 4 k-points): 20 s on 4 vCPUs (Intel Xeon 6975P-C).", "Our DFT code, r²SCAN DFPT Γ-point phonons, permittivity and Born charges with their ground state (20 atoms, 60 k-points, 96-point k-mesh for the field's response in a reduced basis): 82 min on 4 vCPUs (Intel Xeon Platinum 8259CL).", "pydefect, finite-size charge corrections, 11 runs: 2 to 3 s each on 4 vCPUs, summing to 24 s.", "Its runs, timed or not, include those on the perfect crystal, and any on an element, but not those behind its hull of competing phases."]}}